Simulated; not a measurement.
{"conductor": "HfN (rock salt)", "space_group": "Fm-3m (225)", "shape": "a free-standing (111) film with both faces ending in Hf", "atoms_in_the_bare_cut's_repeat": "Hf7N6", "nominal_thickness_nm_at_r²SCAN's_lattice": 1.69, "series": ["The (111) films of HfN (rock salt) with both faces ending in Hf", "Conductors' bare films of about 1.8 nm in thickness"], "about": "The ballistic conductance counts the channels that are open along the current, with the atoms at rest. It's the most that this perfect periodic structure could pass, with ideal contacts, and isn't a resistivity: a real line conducts far less once it's longer than a mean free path, and roughness can scatter its surface's states most.", "method": "Plane-wave PAW DFT in VASP, in r²SCAN, PBEsol, RPBE and PBEsol+SOC, at 450 eV, with the datasets N and Hf_pv, about 15 Å of vacuum and no dipole correction. The structure is r²SCAN's, and in PBEsol and RPBE it's scaled evenly to that method's own bulk volume, without being relaxed again. PBEsol+SOC adds spin–orbit coupling to PBEsol's converged potential, without further self-consistency. The self-consistent run, which gives the work function, has a Gaussian smearing of 0.06 eV, and k-points that span 60 Å or more. In its fixed potential we took the bands and their slopes at 1039 k-points in r²SCAN, on a mesh that is 3 times as fine near the Fermi level. Our own script then continued each level linearly across its cell of that mesh, found the chemical potential at 300 K, and averaged the number of open channels over the electrons' energies. The bulk's values are calculated likewise, along the same direction. The nominal thickness is that of a layer that holds the conductor's atoms at the bulk's mean volume for an atom. The excess energy is at 0 K, over as much of the bulk crystal as its atoms make, with the rest as Hf metal. That is a lower bound, as the conductor may form a richer compound before it can stand beside that element. 1 fΩ m² is 10⁻¹⁵ Ω m², and one quantum is 77.5 µS.", "structure_found_by": "It's a flat cut through the crystal. It keeps r²SCAN's bulk lattice along its plane, in the shortest repeat. PBEsol relaxed all its atoms, both as cut and from a shaken start with no symmetry. The shaken one ended no lower, to within 6 meV, so r²SCAN then relaxed the other. Longer repeats and other packings weren't searched, so it needn't be the lowest form, and a real film might reconstruct or break up. r²SCAN's relaxation has 0.1 eV of smearing, and k-points that span 40 Å or more. With those it also tried a start with parallel moments and one with mixed signs. The cell is 0.046 eV lower with moments, so it was relaxed again with them, and the other methods start from those. Each method's final run also started from larger moments, whose state is taken, with no further relaxation, if it's over 3 meV lower. Another magnetic order may be lower still.", "tests": "Our sums gave free electrons' exact conductance within 1% in one, two and three dimensions, but they can miscount at a node or a small gap, usually upwards, unless the mesh there is very fine. Several metals' bulk conductances are within about 1% of those that a second code, our DFT code, gave by another method, and CoSi's and CuAl2's within 3%. A finer mesh moved most tested bulks' by at most about 1%. In seven films, of Cu, Ru, Mo, NiAl, MoP, CoSi and NbAs, a cutoff of 600 eV, 5 Å more vacuum, denser k-points or a finer mesh for the bands moved r²SCAN's conductance by at most 1.1%, its excess energy by 0.4% and its work function by 0.03 eV (0.7%). ", "lab_check": "The conductance hasn't been checked against measurements. The work functions missed our check, on 24 clean faces of ten elements, in films of 1.5 nm or more, against Derry, Kern and Worth's recommended values (as arXiv:1902.07811 quotes them). On average r²SCAN's were 0.28 eV (5.9%) off, PBEsol's 0.20 eV (4.2%) and RPBE's 0.41 eV (8.7%), mostly too low, where our mark was 5%. Their changes between faces were 38 to 43% off, against a mark of 35%, though about 89% had the right sign.", "doubts": ["Some of these results are doubtful; see the notes after them."], "results": {"r²SCAN": {"ballistic_conductance_along": {"[10-1]": {"in_quanta_of_2e2_over_h_per_nm_of_width": 13.4, "per_area_of_the_cross_section_per_fOhm_m2": 0.616, "the_bulk's_per_fOhm_m2": 1.15, "over_the_bulk's": 0.533, "quanta_with_the_chemical_potential_shifted_by_eV": {"-0.2": 12.7, "-0.1": 12.3, "+0.1": 14.5, "+0.2": 15.1}, "percent_in_the_up_spin": 45, "conductivity_over_the_bulk's_if_all_states_had_one_lifetime": 0.286}, "[1-21]": {"in_quanta_of_2e2_over_h_per_nm_of_width": 13.5, "per_area_of_the_cross_section_per_fOhm_m2": 0.617, "the_bulk's_per_fOhm_m2": 1.16, "over_the_bulk's": 0.533, "quanta_with_the_chemical_potential_shifted_by_eV": {"-0.2": 12.7, "-0.1": 12.4, "+0.1": 14.5, "+0.2": 15.0}, "percent_in_the_up_spin": 45, "conductivity_over_the_bulk's_if_all_states_had_one_lifetime": 0.286}}, "density_of_states_at_the_chemical_potential_per_eV_and_atom_of_the_conductor": 0.323, "the_bulk's_density_of_states": 0.293, "work_function_eV": 4.52, "excess_energy_eV_per_atom": 0.17, "excess_energy_per_nominal_surface_J_m2": 2.02, "moments_in_the_atoms'_spheres_muB": {"least": -0.03, "most": 0.33, "sum": 0.62}}, "PBEsol": {"lengths_scaled_by": 0.9955, "ballistic_conductance_along": {"[10-1]": {"in_quanta_of_2e2_over_h_per_nm_of_width": 18.0, "per_area_of_the_cross_section_per_fOhm_m2": 0.828, "the_bulk's_per_fOhm_m2": 1.17, "over_the_bulk's": 0.708, "quanta_with_the_chemical_potential_shifted_by_eV": {"-0.2": 15.8, "-0.1": 16.9, "+0.1": 18.3, "+0.2": 16.6}, "conductivity_over_the_bulk's_if_all_states_had_one_lifetime": 0.33}, "[1-21]": {"in_quanta_of_2e2_over_h_per_nm_of_width": 18.3, "per_area_of_the_cross_section_per_fOhm_m2": 0.841, "the_bulk's_per_fOhm_m2": 1.17, "over_the_bulk's": 0.716, "quanta_with_the_chemical_potential_shifted_by_eV": {"-0.2": 16.0, "-0.1": 17.2, "+0.1": 18.6, "+0.2": 16.5}, "conductivity_over_the_bulk's_if_all_states_had_one_lifetime": 0.33}}, "density_of_states_at_the_chemical_potential_per_eV_and_atom_of_the_conductor": 0.505, "the_bulk's_density_of_states": 0.297, "work_function_eV": 4.56, "excess_energy_eV_per_atom": 0.177, "excess_energy_per_nominal_surface_J_m2": 2.12, "moments_in_the_atoms'_spheres_muB": "none"}, "RPBE": {"lengths_scaled_by": 1.0108, "ballistic_conductance_along": {"[10-1]": {"in_quanta_of_2e2_over_h_per_nm_of_width": 14.1, "per_area_of_the_cross_section_per_fOhm_m2": 0.639, "the_bulk's_per_fOhm_m2": 1.13, "over_the_bulk's": 0.565, "quanta_with_the_chemical_potential_shifted_by_eV": {"-0.2": 15.3, "-0.1": 14.6, "+0.1": 14.8, "+0.2": 15.0}, "percent_in_the_up_spin": 44, "conductivity_over_the_bulk's_if_all_states_had_one_lifetime": 0.292}, "[1-21]": {"in_quanta_of_2e2_over_h_per_nm_of_width": 14.0, "per_area_of_the_cross_section_per_fOhm_m2": 0.637, "the_bulk's_per_fOhm_m2": 1.13, "over_the_bulk's": 0.561, "quanta_with_the_chemical_potential_shifted_by_eV": {"-0.2": 15.5, "-0.1": 14.8, "+0.1": 14.7, "+0.2": 14.9}, "percent_in_the_up_spin": 44, "conductivity_over_the_bulk's_if_all_states_had_one_lifetime": 0.292}}, "density_of_states_at_the_chemical_potential_per_eV_and_atom_of_the_conductor": 0.382, "the_bulk's_density_of_states": 0.315, "work_function_eV": 4.34, "excess_energy_eV_per_atom": 0.154, "excess_energy_per_nominal_surface_J_m2": 1.78, "moments_in_the_atoms'_spheres_muB": {"least": -0.02, "most": 0.3, "sum": 0.58}, "another_state_of_the_spins": {"from": "the relaxation's own state, so the values above are from larger starting moments", "the_cell's_energy_over_the_state_above_eV": 0.013, "moments_muB": "none", "conductance_per_area_per_fOhm_m2": {"[10-1]": 0.772, "[1-21]": 0.792}}}, "PBEsol+SOC": {"lengths_scaled_by": 0.9955, "ballistic_conductance_along": {"[10-1]": {"in_quanta_of_2e2_over_h_per_nm_of_width": 16.7, "per_area_of_the_cross_section_per_fOhm_m2": 0.77, "the_bulk's_per_fOhm_m2": 1.15, "over_the_bulk's": 0.671, "quanta_with_the_chemical_potential_shifted_by_eV": {"-0.2": 14.8, "-0.1": 16.0, "+0.1": 17.2, "+0.2": 15.6}, "conductivity_over_the_bulk's_if_all_states_had_one_lifetime": 0.307}, "[1-21]": {"in_quanta_of_2e2_over_h_per_nm_of_width": 17.0, "per_area_of_the_cross_section_per_fOhm_m2": 0.784, "the_bulk's_per_fOhm_m2": 1.15, "over_the_bulk's": 0.679, "quanta_with_the_chemical_potential_shifted_by_eV": {"-0.2": 15.1, "-0.1": 16.3, "+0.1": 17.5, "+0.2": 15.6}, "conductivity_over_the_bulk's_if_all_states_had_one_lifetime": 0.307}}, "density_of_states_at_the_chemical_potential_per_eV_and_atom_of_the_conductor": 0.49, "the_bulk's_density_of_states": 0.295}}, "agreement_on_the_conductance_per_area": {"[10-1]": {"range_across_methods_as_percent_of_their_mean": 30, "it_is": "below the bulk's in every method"}, "[1-21]": {"range_across_methods_as_percent_of_their_mean": 31, "it_is": "below the bulk's in every method"}}, "inside_the_film": {"about": "In r²SCAN. The shares of the conductance along [10-1] weigh each state by its projections on the atoms' spheres, which favour d orbitals.", "layers": 13, "spacings_of_the_top_layers_in_the_bulk_and_here_A": [[1.301, 1.311], [1.301, 1.23], [1.301, 1.342]], "percent_of_the_conductance_by_layer_from_the_top": [["Hf", 15.9], ["N", 1.8], ["Hf", 5.4], ["N", 2.3], ["Hf", 15.1], ["N", 3.1], ["Hf", 12.6], ["N", 3.1], ["Hf", 15.1], ["N", 2.3], ["Hf", 5.4], ["N", 1.8], ["Hf", 15.9]]}, "structure_in_r²SCAN": {"repeat_A": [[3.1866, 0.0, 0.0], [1.5933, 2.7597, 0.0]], "currents'_directions": {"[10-1]": [1.0, 0.0, 0.0], "[1-21]": [0.0, -1.0, 0.0]}, "atoms_A": [["Hf", 0.0, 0.0, 7.5], ["N", 1.593, 0.92, 8.811], ["Hf", 3.187, 1.84, 10.041], ["N", 0.0, 0.0, 11.383], ["Hf", 1.593, 0.92, 12.712], ["N", 3.187, 1.84, 13.987], ["Hf", 0.0, 0.0, 15.3], ["N", 1.593, 0.92, 16.613], ["Hf", 3.187, 1.84, 17.888], ["N", 0.0, 0.0, 19.217], ["Hf", 1.593, 0.92, 20.559], ["N", 3.187, 1.84, 21.789], ["Hf", 0.0, 0.0, 23.1]], "their_moments_muB": [0.32, 0.0, -0.03, 0.0, 0.01, 0.0, -0.02, 0.0, 0.01, 0.0, -0.03, 0.0, 0.32]}, "notes_on_the_results": {"doubts": ["It has moments in r²SCAN, unlike the bulk in these runs. r²SCAN tends to overestimate a metal's moments, so they may be too large or spurious.", "The methods differ by over half on the largest moment, which is part of their spread.", "In RPBE two starts ended in different states of the spins. "]}, "run_times": ["r²SCAN relaxation of a bulk crystal, in VASP, 4 runs (2 atoms): 24 to 68 s each on 16 vCPUs (AMD EPYC, Intel Xeon).", "r²SCAN bands of a bulk crystal, in VASP (2 atoms): 215 s on 16 vCPUs (AMD EPYC).", "PBEsol relaxation of a bulk crystal, in VASP, 4 runs (2 atoms): 10 to 24 s each on 16 vCPUs (AMD EPYC, Intel Xeon).", "PBEsol bands of a bulk crystal, in VASP (2 atoms): 119 s on 16 vCPUs (AMD EPYC).", "RPBE relaxation of a bulk crystal, in VASP, 4 runs (2 atoms): 7 to 20 s each on 16 vCPUs (AMD EPYC).", "RPBE bands of a bulk crystal, in VASP (2 atoms): 96 s on 16 vCPUs (Intel Xeon).", "PBEsol bands with spin–orbit coupling of a bulk crystal, in VASP (2 atoms): 427 s on 16 vCPUs (Intel Xeon).", "PBEsol relaxation of a film, in VASP, 2 runs (13 atoms): 178 to 684 s each on 16 vCPUs (AMD EPYC, Intel Xeon).", "r²SCAN relaxation of a film, in VASP, 2 runs (13 atoms): 623 to 766 s each on 16 vCPUs (Intel Xeon).", "r²SCAN single point of a film, in VASP, 3 runs (13 atoms): 906 to 1,510 s each on 16 vCPUs (AMD EPYC, Intel Xeon).", "r²SCAN bands of a film, in VASP (13 atoms): 6,708 s on 16 vCPUs (AMD EPYC).", "r²SCAN single point of a bulk crystal, in VASP, 2 runs (2 atoms): 58 to 69 s each on 16 vCPUs (AMD EPYC).", "PBEsol bands of a film, in VASP (13 atoms): 4,598 s on 16 vCPUs (Intel Xeon).", "PBEsol single point of a film, in VASP (13 atoms): 716 s on 16 vCPUs (AMD EPYC).", "PBEsol single point of a bulk crystal, in VASP, 2 runs (2 atoms): 34 to 43 s each on 16 vCPUs (AMD EPYC).", "RPBE bands of a film, in VASP, 2 runs (13 atoms): 2,689 to 3,072 s each on 16 vCPUs (AMD EPYC).", "RPBE single point of a film, in VASP (13 atoms): 344 s on 16 vCPUs (AMD EPYC).", "RPBE single point of a bulk crystal, in VASP, 2 runs (2 atoms): 26 to 43 s each on 16 vCPUs (Intel Xeon).", "PBEsol bands with spin–orbit coupling of a film, in VASP (13 atoms): 13,859 s on 16 vCPUs (Intel Xeon)."]}